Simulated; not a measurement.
{"formula": "GaV4S8", "space_group": "F-43m", "property": "relaxed structure and ground state", "method": {"name": "LAK", "program": "VASP 6.6.1", "in_general": "The crystal is relaxed with density functional theory in VASP, a plane-wave PAW code, using LAK, a meta-GGA functional, with spin. DFT starts from a learned potential's guess (PET-MAD or PET-OMat) where that lies near the starting structure, and from the starting structure too where the guess goes far. A few collinear magnetic orders are tried wherever a moment survives, and the relaxation keeps the starting symmetry unless such an order lowers it. All this is at 0 K, for perfectly ordered crystals, without zero-point energy, spin–orbit coupling, a Hubbard U or long-range dispersion forces. VASP gives the energies, forces and stresses, and our own optimiser moves the atoms and the cell, with the stress corrected for the finite cutoff.", "caveats": ["The ground state's runs didn't search the filling of the open d or f shell, so a state of lower energy, perhaps with a gap, may have been missed."]}, "notes": ["The V ions lie on a symmetry axis with their d level partly filled, and no run started from a Jahn–Teller distortion that alternates from ion to ion. So LAK could have missed a gap that needs such a distortion, or an order of the orbitals or charges."], "structure": {"cell": {"a": 9.832}, "sites": [["Ga", "4a", 0, 0, 0], ["V", "16e", 0.3943, 0.3943, 0.3943], ["S", "16e", 0.1351, 0.1351, 0.1351], ["S", "16e", 0.6275, 0.6275, 0.6275]], "relaxed_in": "LAK", "starting_structure": "a measured one from the Crystallography Open Database", "before_relaxation": {"space_group": "F-43m", "cell": {"a": 9.661}, "sites": [["Ga", "4a", 0, 0, 0], ["V", "16e", 0.394, 0.394, 0.394], ["S", "16e", 0.1358, 0.1358, 0.1358], ["S", "16e", 0.6293, 0.6293, 0.6293]]}}, "values": {"volume_Å3_per_atom": 18.28, "density_g_per_cm3": 3.7, "formation_energy_eV_per_atom": -1.119, "band_gap_eV": 0.0, "magnetic_order": "ferromagnetic", "net_spin_moment_μB_per_formula_unit": 5.0, "largest_atomic_spin_moment_μB": 1.2}, "measured": ["Measured at an unlisted temperature: a = 9.661 Å (Pocha et al., Chemistry of Materials 12, 2882, 2000; COD 4002263). The relaxed volume is 5.4% larger. In the measured cell, the relaxed fractional coordinates put every atom within 0.03 Å of its measured place."], "notes_on_the_results": {"notes": ["Relaxed GaV₄S₈: space group F-43m, 13 atoms in the primitive cell, 18.28 Å³ per atom, 3.70 g/cm³", "Neighbours: Ga has 4 S at 2.30 Å [GaS₄ tetrahedron]. V has 6 S (3 at 2.31 and 3 at 2.58 Å) and 3 V at 2.94 Å [VS₆ octahedron, uneven bonds, angles 76 to 100°]. S1 has 1 Ga at 2.30 Å and 3 V at 2.58 Å. S2 has 3 V at 2.31 Å.", "Formation energy: −1.119 eV per atom, from α-Ga (space group Cmce), bcc V (space group Im-3m, antiferromagnetic in LAK, unlike the real metal) and orthorhombic S₈ (space group Fddd).", "Magnetism: undecided, since the lowest states are too close to rank with confidence. One has opposed spins and no net moment, and the results here are for another, which is ferromagnetic, with a net moment of 5.00 μB per formula unit (μ₀M = 0.245 T). The moments within atomic spheres, whose radii are about 0.4 of each atom's shortest bond and so grow with it, are V 1.20, S1 −0.04, S2 −0.13 μB.", "This is the lowest state found from six collinear starts. On the structure relaxed from parallel spins, rougher runs with fewer k-points give the states these energies in meV per V, by the share of V–V pairs that are opposed: parallel, 0; none at 2.94 Å, 2/3 at 4.01 Å and 2/3 at 6.05 Å, +9.3; 2/3 at 2.94 Å, none at 4.01 Å and 2/3 at 6.05 Å, +101; 2/3 at 2.94 Å, 2/3 at 4.01 Å and 1/3 at 6.05 Å, +112. With each relaxed and with the full k-points, the best other state lies 0.1 meV per V higher. The list leaves out further states, from +113 up.", "Band gap (LAK): none, as the valence and conduction bands overlap, by at least 0.12 eV. The density of states at the Fermi level, averaged over about 0.1 eV, is 0.14 per eV per atom. Its spin polarisation is 99%, in favour of the minority spin. It is a half-metal: the majority spin has a gap of 1.22 eV, with the Fermi level 0.97 eV above the gap's lower edge."]}, "run_times": {"this_calculation": ["VASP, LAK single point, 6 runs (13 atoms): from 3.3 min (3×3×3 k-mesh, spin-polarised, light settings) to 32 min (5×5×5 k-mesh, spin-polarised, light settings) on 4 vCPUs (AMD EPYC), summing to 66 min.", "VASP, LAK single point, 5 runs (26 atoms, spin-polarised): from 11 min to 2.0 h (both of those: 64 k-points, light settings) on 16 vCPUs, summing to 4.3 h.", "The learned potential PET-OMat, finite-difference Hessian to precondition DFT's relaxation, 3 runs: from 11 s (13 atoms) to 14 s (26 atoms) on 4 vCPUs (AMD EPYC), summing to 39 s.", "VASP, LAK relaxation, 2 runs (spin-polarised): 9.3 min (13 atoms, 5×5×5 k-mesh, 4 steps) and 66 min (26 atoms, 75 k-points, 5 steps) on 16 vCPUs (Intel Xeon).", "VASP, LAK relaxation (26 atoms, 75 k-points, spin-polarised, 9 steps): 2.0 h on 32 vCPUs (Intel Xeon).", "VASP, LAK single point with band energies (13 atoms, 6×6×6 k-mesh, bands at 139 k-points, spin-polarised): 16 min on 16 vCPUs (AMD EPYC).", "Together these used 162 vCPU-hours."]}}